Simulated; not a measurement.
{"formula": "K2AuP", "space_group": "Cmcm", "property": "point defect", "of": {"defect": "interstitial Au"}, "method": {"name": "HSE06 supercell at one k-point, with the atoms held where r²SCAN+rVV10 left them after a search in PBEsol, and corrected for its size", "program": "VASP 6.6.1, with our DFT code for the band gap and the permittivities, and pydefect 0.10.1 for the correction"}, "notes": ["Charges from +3 to −1 were calculated, in a supercell of 48 atoms whose images lie 9.7 Å apart. There, at one mean-value k-point, away from Γ, VASP relaxed twelve defect structures with PBEsol, and then, with r²SCAN+rVV10, the best at each charge that the defect held. A relaxation stops, often at its first step in the second functional, once it is predicted to gain under 4 meV more in the first or 8 meV in the second, and that gain is counted. One that runs out of steps may have up to 50 meV left. The size correction (after Kumagai and Oba) uses a static permittivity of 7.5 to 15.5 by axis.", "Where Au has a partly filled d or f shell, its levels are less sure, since its structures and spins come from semilocal functionals, and a hybrid too can misplace such a shell.", "Only its likeliest places were calculated, so a lower one may have been missed. Only the nearest neighbours are listed, so longer bonds may be left out.", "A shallow level's depth isn't the hybrid's own, since the model takes its mass and permittivity from the study in r²SCAN.", "The remaining notes are on the crystal's structure and ground state.", "The gap in r²SCAN+rVV10 is typically 20 to 30% too narrow, by our tests."], "values": {"host_band_gap_eV": 1.49, "stable_charges": [1, 0], "transition_levels": [{"charges": "+1/0", "above_valence_band_eV": 1.46, "below_conduction_band_eV": 0.04, "kind": "shallow donor"}]}, "structure": {"cell": {"a": 9.68, "b": 7.396, "c": 6.086}, "sites": [["K", "8g", 0.1716, 0.3541, 0.25], ["Au", "4a", 0, 0, 0], ["P", "4c", 0, 0.7485, 0.25]], "relaxed_in": "r²SCAN+rVV10", "starting_structure": "a measured one from the Crystallography Open Database"}, "ground_state": {"method": "r²SCAN+rVV10", "program": "our DFT code", "energy_above_hull_meV_per_atom": 0, "magnetic_order": "none"}, "notes_on_the_results": {"notes": ["VASP then ran HSE06 on three of the defect's structures and on the perfect cell, with the atoms held. Those are the states that were stable in r²SCAN or might become so, with any other spin that lay lowest in PBEsol but that neither of the two could hold, and the hybrid hasn't tested any other charge. The valence-band top is the perfect cell's highest level, moved by r²SCAN's step from its k-point to the true top, and the gap of 1.5 eV is HSE06's by our DFT code. These values leave out spin–orbit coupling, which narrows the ground state's gap by 0.10 eV.", "As the Fermi level rises through the gap, the defect's charge goes from +1 to 0. (+1/0) is shallow: no deeper state of its electron was found, and a hydrogen-like model with a calculated band mass of 0.3 free-electron masses binds it by roughly 0.035 eV. No negative state was found to be stable in the gap (though the crossing (+1/−1) lies only 0.03 eV inside the conduction band).", "Counting from the valence-band top, the study from r²SCAN+rVV10's energies, in the same gap, has (+1/−1) at 1.38 eV.", "At a charge of +1, it has 2 P at 2.40 Å, and 2 K atoms have moved 0.7 Å away from it."], "on_the_method": {"known_error": "This sort of defect wasn't checked systematically, but donors' levels deeper than 0.1 eV were 0.3 eV from measured ones on average, and anion vacancies' 0.5 eV."}}, "run_times": {"this_property": ["Our DFT code, r²SCAN single point, 2 runs (8 atoms): 8 s (48 k-points) and 9 s (180 k-points) on 4 vCPUs (AMD EPYC).", "Our DFT code, r²SCAN single point with band energies, 2 runs (8 atoms, 48 k-points): 8 s (bands at 8 k-points) and 9 s (bands at 70 k-points) on 4 vCPUs (AMD EPYC).", "Our DFT code, HSE06 single point with band energies (8 atoms, 105 k-points, bands at 1 k-point): 71 s on 16 vCPUs (AMD EPYC).", "Our DFT code, r²SCAN single point with band energies (8 atoms, 105 k-points, bands at 4 k-points): 8 s on 4 vCPUs (AMD EPYC).", "Our DFT code, r²SCAN DFPT Γ-point phonons, permittivity and Born charges with their ground state (8 atoms, 5×5×5 k-mesh, further k-points of its own for the field's response): 44 s on 16 vCPUs (AMD EPYC).", "pydefect, finite-size charge corrections, 15 runs: 2 to 3 s each on 4 vCPUs, summing to 40 s.", "Its runs, timed or not, include those on the perfect crystal, and the semilocal search for the defect's structures."]}}